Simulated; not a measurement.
{"formula": "AgCrZrS4", "space_group": "P2", "property": "altermagnetism and spin splitting", "method": {"name": "r²SCAN", "program": "dft", "known_error": "Its classing of a given order agreed with a second analysis for all 137 antiferromagnets in our tests, so it is as sure as the calculated order and structure."}, "notes": ["In the calculated order, spins are parallel out to 3.60 Å, and opposed in all of the Cr1–Cr2 pairs at 6.18 Å and in none of the Cr1–Cr1 pairs at 6.20 Å. An element's sites are numbered as they come in the structure. The real crystal's pattern can be another.", "The remaining notes are on the crystal's structure and ground state.", "r²SCAN can choose the wrong magnetic order, or give one to a crystal that really has none."], "caution": "The crystal's structure or ground state is in some doubt; see the notes after the results.", "values": {"is_altermagnet": false, "largest_spin_moment_within_a_sphere_μB": 2.74}, "structure": {"cell": {"a": 6.195, "b": 7.175, "c": 6.522, "beta": 95.22}, "sites": [["Ag", "1a", 0, 0, 0], ["Ag", "1a", 0, 0.4361, 0], ["Cr", "1b", 0, 0.0223, 0.5], ["Cr", "1d", 0.5, 0.2767, 0.5], ["Zr", "1b", 0, 0.5117, 0.5], ["Zr", "1d", 0.5, 0.7869, 0.5], ["S", "2e", 0.1789, 0.7804, 0.7224], ["S", "2e", 0.1982, 0.2585, 0.7137], ["S", "2e", 0.3048, 0.0393, 0.2905], ["S", "2e", 0.3225, 0.517, 0.2795]], "relaxed_in": "r²SCAN", "starting_structure": "a calculated one from the Alexandria database"}, "ground_state": {"method": "r²SCAN", "program": "dft", "energy_above_hull_meV_per_atom": 28, "magnetic_order": "antiferromagnetic"}, "notes_on_the_results": {"notes": ["It isn't an altermagnet, since a translation takes one spin's atoms to the other's, which makes the two spins' bands the same at every k-point. None of the orders that were searched is one.", "The remaining notes are on the crystal's structure and ground state.", "Another structure of this formula, one from the Materials Project in space group Imma, lies 22 meV per atom below the crystal.", "Without a U, the gap in r²SCAN of a compound with moments on an open d shell can be several times too narrow."]}}